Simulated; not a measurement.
{"formula": "LaAuO2", "space_group": "P6_3/mmc", "property": "orbital make-up of the electronic states", "method": {"name": "r²SCAN, with Löwdin's projections of the states", "program": "our DFT code", "known_error": "In our tests on 61 crystals, our DFT code and VASP agreed within 0.05 eV on a centre and 1 point on a share nine times in ten, but another choice of orbitals often changes a share by 10 to 60% of itself, and typically moves a centre by 0.1 eV, or by 0.3 for an early metal's d and 0.7 for a metal's p."}, "notes": ["Our DFT code projects the states on free atoms' orbitals, made orthogonal by Löwdin's method, and our own script averages over energy, so counts and shares are approximate.", "A shell's centre is the mean energy of the middle 80% of its filled states, over all its element's atoms, and its marks are the means around their 10% and 90% points. Its count includes its share of the bonds, so a formally empty shell has one too.", "What a shell has below the lowest energy that is counted, as in the 2s bands of N, O and F, is left out, so its count can be short.", "Energies are from the valence-band top, and states are counted down to −12 eV. A shell may have gaps between its marks, so its centre is a mean and needn't be a level. Weight in a distant band can pull a mark far out, and the centre too.", "The shares of the highest filled and the lowest empty state are means over any states that are degenerate with them. Those within 0.3 eV can differ, since a flatter band nearby can outweigh that state.", "The rest of the states lies in shells that aren't named, such as most elements' outer s, or in no orbital, as between the atoms. Most metals' empty p shells aren't projected on, so their neighbours' counts and shares take in part of that weight.", "The d shell of La is wide enough to take in part of the neighbours' states, so its weight in the filled states can be too high.", "The f shell of La is empty in the free atom, so its count is mixed in from other states, and its weight in the filled states depends much on the projection.", "r²SCAN puts the empty f levels of La too low, so their share of the lowest empty states can be too high.", "These states are calculated without spin–orbit coupling, which would split Au 5d.", "The remaining notes are on the crystal's structure and ground state.", "In our tests on compounds of Rh, Ir, Pd, Pt or Au with oxygen or a halogen, the gap in r²SCAN was typically 30 to 50% narrower than HSE06's, which may itself be too wide.", "With spin–orbit coupling a gap in r²SCAN is usually too narrow, so it needn't be nearer the real one than the gap without."], "values": {"filled_shells": {"La 5d": {"electrons_per_atom": 1.1, "centre_eV": -2.82, "lower_mark_eV": -4.7, "upper_mark_eV": -0.6}, "La 4f": {"electrons_per_atom": 0.2, "centre_eV": -1.61, "lower_mark_eV": -3.8, "upper_mark_eV": -0.2}, "Au 5d": {"electrons_per_atom": 9.4, "centre_eV": -2.21, "lower_mark_eV": -4.3, "upper_mark_eV": -0.4}, "O 2p": {"electrons_per_atom": 4.8, "centre_eV": -2.6, "lower_mark_eV": -4.8, "upper_mark_eV": -0.4}}, "shares_within_0.3_eV_of_the_valence_band_top_percent": {"O 2p": 51, "Au 5d": 39, "La 4f": 3, "La 5d": 2, "the rest": 4}, "shares_within_0.3_eV_of_the_conduction_band_bottom_percent": {"La 5d": 49, "O 2p": 8, "La 4f": 3, "Au 5d": 2, "the rest": 39}, "shares_of_the_highest_filled_state_percent": {"O 2p": 55, "Au 5d": 38, "La 4f": 5, "the rest": 2}, "shares_of_the_lowest_empty_state_percent": {"La 5d": 54, "O 2p": 9, "Au 5d": 1, "the rest": 36}}, "structure": {"cell": {"a": 3.882, "c": 11.889}, "sites": [["La", "2a", 0, 0, 0], ["Au", "2c", "1/3", "2/3", 0.25], ["O", "4f", "1/3", "2/3", 0.0817]], "relaxed_in": "r²SCAN", "starting_structure": "a calculated one from the Materials Project"}, "ground_state": {"method": "r²SCAN", "program": "our DFT code", "energy_above_hull_meV_per_atom": 62, "magnetic_order": "none"}, "run_times": {"this_property": ["Our DFT code, r²SCAN single point with density of states (8 atoms, 192 k-points, 1,445-point k-mesh for the density of states): 9 s on 16 vCPUs (Intel Xeon)."]}}